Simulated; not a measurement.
{"formula": "Ag2InGaO4", "space_group": "P-3m1", "property": "point defect", "of": {"defect": "Si on Ga's site"}, "method": {"name": "r²SCAN supercell at one k-point, searched from several starting structures in PBEsol, corrected for its size, and set against HSE06's band edges", "program": "VASP 6.6.1, with our DFT code for the band edges and the permittivity, and pydefect 0.10.1 for the correction", "known_error": "Twenty donors' levels were 0.15 eV from measured ones on average, but the seven deeper than 0.1 eV were 0.4 off and the worst 1.4; formation energies were 0.5 eV off for Schottky and Frenkel pairs, nearly all in halides, and a like calculation of neutral oxygen vacancies was 0.8 eV off."}, "notes": ["Charges from +1 to −1 were calculated, in a supercell of 96 atoms whose images lie 10.8 Å apart. There, at one mean-value k-point, away from Γ, VASP relaxed nine defect structures with PBEsol, and then, with r²SCAN, the best at each charge that the defect held. A relaxation stops, often at its first step in the second functional, once it is predicted to gain under 4 meV more in the first or 8 meV in the second, and that gain is counted. One that runs out of steps may have up to 50 meV left. The size correction (after Kumagai and Oba) uses a static permittivity of 7.8 to 11.2 by axis.", "Only the nearest neighbours are listed, so longer bonds may be left out.", "The remaining notes are on the crystal's structure and ground state.", "r²SCAN puts Cu's and Ag's filled d levels too high, so such a compound's gap is typically 0.8 to 1.5 eV too narrow, and can close."], "caution": "Some of these results are doubtful; see the notes after them.", "values": {"host_band_gap_eV": 1.75, "stable_charges": [1, 0], "transition_levels": [{"charges": "+1/0", "above_valence_band_eV": 1.7, "below_conduction_band_eV": 0.05, "kind": "shallow donor"}], "formation_energy_with_fermi_level_at_valence_band_top_eV": {"+1": 0.75, "0": 2.46}, "formation_energy_with_fermi_level_in_mid_gap_eV": 1.63, "growth_for_these_energies": {"chemical_potentials_from_elements_at_0_K_eV": {"Si": -7.8, "Ga": -4.31}, "in_equilibrium_with": ["the phases into which the crystal would decompose, in its place", "elemental Ag", "solid AgGaO₂ from the Materials Project", "solid AgInO₂ from the Materials Project", "solid In₂O₃ from the Materials Project", "solid In₂Si₂O₇ from the Materials Project"]}}, "structure": {"cell": {"a": 3.129, "c": 12.581}, "sites": [["Ag", "2d", "1/3", "2/3", 0.2575], ["In", "1a", 0, 0, 0], ["Ga", "1b", 0, 0, 0.5], ["O", "2d", "1/3", "2/3", 0.0915], ["O", "2d", "1/3", "2/3", 0.4242]], "relaxed_in": "r²SCAN", "starting_structure": "a calculated one from the Open Quantum Materials Database"}, "ground_state": {"method": "r²SCAN", "program": "our DFT code", "energy_above_hull_meV_per_atom": 49, "magnetic_order": "none"}, "notes_on_the_results": {"notes": ["Aligned by the mean electrostatic potential, HSE06's valence-band top lies 0.67 eV below r²SCAN's, and its conduction-band bottom 0.24 eV above r²SCAN's, whose gap is 0.84 eV with the supercell's settings. Unless it is said below, a deep level stays put while those edges move, so its depth changes by that edge's shift.", "The level (+1/0) is shallow: no deeper state of its electron was found by a search that began in PBEsol, and a hydrogen-like model with a calculated band mass of 0.33 free-electron masses binds it by roughly 0.046 eV.", "At a charge of +1, it has 6 O at 1.86 Å, where Ga had 6 O at 2.04 Å.", "By these energies the crystal can't form from O₂ at 1000 K and 1 bar (−1.10 eV for O), so, of the growths that its competing phases allow, the one that needs the least of that gas is taken, whether or not it is the best. These energies put the crystal 49 meV per atom above its competing phases of other formulas, so it is taken as level with them, which narrows the chemical potentials' range or fixes them.", "At a charge of −1 the extra electrons spread widely from each of the search's usual starting structures that settled in PBEsol, whose conduction band lies too low. So three distorted starting structures were relaxed again at a k-point where that band lies 0.97 eV higher. None gave a settled structure with those electrons localised in the gap. A DX centre isn't ruled out."]}, "run_times": {"this_property": ["Our DFT code, r²SCAN single point (8 atoms, 144 k-points): 5 s on 4 vCPUs (Intel Xeon 6975P-C).", "Our DFT code, HSE06 single point with band energies (8 atoms, 225 k-points, bands at 2 k-points): 49 s on 16 vCPUs (AMD EPYC).", "Our DFT code, r²SCAN single point with band energies (8 atoms, 225 k-points, bands at 4 k-points): 5 s on 4 vCPUs (Intel Xeon).", "Our DFT code, r²SCAN DFPT Γ-point phonons, permittivity and Born charges with their ground state (8 atoms, 225 k-points, further k-points of its own for the field's response): 2.6 min on 4 vCPUs (Intel Xeon Platinum 8488C).", "pydefect, finite-size charge corrections, 8 runs: 2 to 3 s each on 4 vCPUs, summing to 18 s.", "Its runs, timed or not, include those on the perfect crystal, and any on an element, but not those behind its hull of competing phases."]}}